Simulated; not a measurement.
{"formula": "Mg2RhGeSi", "space_group": "C2/m", "property": "Bader charges", "method": {"name": "r²SCAN, with Bader's analysis of the density", "program": "our DFT code", "known_error": "In our tests on over 100 crystals, our DFT code's and VASP's mean charges of an element differed by 0.01 e in the median, and by about 0.3 e at most, in perchlorates, where our DFT code's match a calculation with all the electrons."}, "notes": ["A Bader charge is not an oxidation state: in a salt it's usually smaller, and in an alloy it also counts how the atoms share the space.", "Our own script averages the atoms' charges, and gives any maximum of the density on a bond between two like atoms of a non-metal or metalloid to those atoms.", "Electrons between the atoms, as in an electride, count as an atom's unless the density has a maximum there."], "values": {"mean_charges_e": {"Mg": 1.61, "Rh": -1.7, "Ge": -1.55, "Si": 0.03}, "mean_basin_volumes_Å3": {"Mg": 6.3, "Rh": 24.7, "Ge": 31.4, "Si": 16.5}}, "structure": {"cell": {"a": 9.854, "b": 4.044, "c": 9.63, "beta": 117.32}, "sites": [["Mg", "4i", 0.0019, 0, 0.1743], ["Mg", "4i", 0.1899, 0, 0.6146], ["Rh", "4i", 0.2702, 0, 0.1305], ["Ge", "4i", 0.4782, 0, 0.618], ["Si", "4i", 0.3636, 0, 0.9419]], "relaxed_in": "r²SCAN", "starting_structure": "a calculated one from the Open Quantum Materials Database"}, "ground_state": {"method": "r²SCAN", "program": "our DFT code", "energy_above_hull_meV_per_atom": 34, "magnetic_order": "none"}, "run_times": {"this_property": ["Our DFT code, r²SCAN single point with Bader charges (10 atoms, 540 k-points): 15 s on 16 vCPUs (AMD EPYC)."]}}